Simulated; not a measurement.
{"formula": "BaBiO3", "space_group": "P2_1/c", "property": "point defect", "of": {"defect": "interstitial H"}, "method": {"name": "r²SCAN supercell at one k-point, searched from several starting structures in PBEsol, relaxed in VASP, given its energies by single points in our DFT code, corrected for its size, and set against HSE06's band edges", "program": "VASP 6.6.1 for the supercells' structures, with our DFT code for their energies, our DFT code for the band edges and the permittivity, and pydefect 0.10.1 for the correction", "known_error": "Hydrogen's levels were 0.07 eV from measured ones on average in eight semiconductors; formation energies were 0.5 eV off for Schottky and Frenkel pairs, nearly all in halides, and a like calculation of neutral oxygen vacancies was 0.8 eV off. All those tests but the oxygen vacancies' had VASP's energies for the supercells, and not our DFT code's. The cells weren't relaxed again in our DFT code, which would usually change the energies only slightly."}, "notes": ["Charges from +1 to −1 were calculated, in a supercell of 80 atoms whose images lie 12.3 Å apart. There, at one mean-value k-point, away from Γ, VASP relaxed twelve defect structures with PBEsol, and then, with r²SCAN, the best at each charge that the defect held. A relaxation stops, often at its first step in the second functional, once it is predicted to gain under 4 meV more in the first or 8 meV in the second, and that gain is counted. One that runs out of steps may have up to 50 meV left. The size correction (after Kumagai and Oba) uses a static permittivity of 31 to 39 by axis.", "H₂ and O₂ are taken as no richer than at 1000 K and 1 bar, and all else is at 0 K. Steam and hydrogen's other gaseous compounds are counted only as solids at 0 K, so in a crystal that hydrogen reduces easily the true formation energy is higher.", "Only its likeliest places were calculated, so a lower one may have been missed. Only the nearest neighbours are listed, so longer bonds may be left out."], "caution": "Some of these results are doubtful; see the notes after them.", "structure": {"cell": {"a": 6.2, "b": 6.154, "c": 10.645, "beta": 125.31}, "sites": [["Ba", "4e", 0.243, 0.0103, 0.7491], ["Bi", "2a", 0, 0, 0], ["Bi", "2d", 0.5, 0, 0.5], ["O", "4e", 0.1871, 0.2455, 0.461], ["O", "4e", 0.2127, 0.7295, 0.4616], ["O", "4e", 0.3103, 0.0071, 0.2395]], "relaxed_in": "r²SCAN", "starting_structure": "a measured one from the Crystallography Open Database"}, "values": {"host_band_gap_eV": 0.7, "stable_charges": [1, 0], "further_charges_may_be_stable": true, "transition_levels": [{"charges": "+1/0", "above_valence_band_eV": null, "below_conduction_band_eV": null}], "formation_energy_with_fermi_level_at_valence_band_top_eV": {"+1": 0.3, "0": null, "-1": 2.02}, "formation_energy_with_fermi_level_in_mid_gap_eV": 0.65, "growth_for_these_energies": {"favours_the_defect": "most", "chemical_potentials_from_elements_at_0_K_eV": {"H": -1.28}, "in_equilibrium_with": ["solid BaBi₂O₄ (structure by analogy)", "solid Ba(OH)₂ from the Materials Project"]}}, "ground_state": {"method": "r²SCAN", "program": "our DFT code", "energy_above_hull_meV_per_atom": 0, "magnetic_order": "none"}, "notes_on_the_results": {"notes": ["Aligned by the mean electrostatic potential, HSE06's valence-band top lies 0.32 eV below r²SCAN's, and its conduction-band bottom 0.09 eV above r²SCAN's, whose gap is 0.29 eV with the supercell's settings. These values leave out spin–orbit coupling, which narrows the ground state's gap by 0.08 eV. Unless it is said below, a deep level stays put while those edges move, so its depth changes by that edge's shift.", "The formation energies and levels are from single points in our DFT code with r²SCAN, at the same k-point, on the structures that VASP relaxed: the perfect cell's and the defect's at charges of +1, 0 and −1. The elements' energies are our DFT code's too, as the chemical potentials are. The structures, the spins, the orbitals that decide which states count and the band masses are VASP's. So are r²SCAN's own gap and band edges above.", "The level (+1/0) isn't settled: at a charge of 0, not every starting structure settled in the search for a distortion that traps its electron. It isn't known whether the defect can turn negative.", "At a charge of +1, it has 1 O at 1.00 Å.", "At a charge of −1 it or the atoms near it can rearrange, but the best such structure that was found misses being stable by 0.32 eV where it comes nearest: it has 1 O at 0.98 Å.", "From H₂ gas at 1000 K and 1 bar, whatever else that would form, H⁺ costs −0.27 eV with the Fermi level at the valence-band top.", "These further numbers aren't settled. A state at a charge of 0 isn't counted, since a carrier might trap itself more deeply. If it is counted, then by r²SCAN's own states, at +1, 0 and −1, (+1/0) lies 0.22 eV inside the conduction band.", "These numbers aren't settled, and are only for information. With the Fermi level at the valence-band top, the formation energy came out at 1.00 eV or less at a charge of 0. A bound isn't a run's energy, but that of the next charge with a weakly bound carrier added.", "The remaining notes are on the crystal's structure and ground state.", "In r²SCAN, a gap as narrow as this crystal's is often half the real one, or less."]}, "run_times": {"this_property": ["Our DFT code, r²SCAN single point, 5 runs: from 12 s (20 atoms, 36 k-points) to 65 s (81 atoms, 1 k-point, spin-polarised) on 4 vCPUs, summing to 3.5 min.", "Our DFT code, r²SCAN single point (20 atoms, 108 k-points): 12 s on 16 vCPUs (AMD EPYC).", "Our DFT code, HSE06 single point with band energies (20 atoms, 48 k-points, bands at 7 k-points): 5.0 min on 16 vCPUs (AMD EPYC).", "Our DFT code, r²SCAN single point with band energies (20 atoms, 75 k-points, bands at 4 k-points): 9 s on 16 vCPUs (AMD EPYC).", "Our DFT code, r²SCAN DFPT Γ-point phonons, permittivity and Born charges with their ground state (20 atoms, 72 k-points, 384-point k-mesh for the density and further k-points of its own for the field's response): 4.7 min on 16 vCPUs (AMD EPYC).", "pydefect, finite-size charge corrections, 12 runs: 2 to 3 s each on 4 vCPUs (Intel Xeon), summing to 26 s.", "Its runs, timed or not, include those on the perfect crystal, and any on an element, but not those behind its hull of competing phases."]}}